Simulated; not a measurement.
{"formula": "Bi2ScAlO6", "space_group": "P2_1/c", "property": "Seebeck coefficient against doping and temperature", "of": {"carriers": "electrons"}, "method": {"name": "Boltzmann equation at a constant relaxation time, on r²SCAN's bands with spin–orbit coupling", "program": "The DFT code and BoltzTraP2 26.3.1", "known_error": "In our only tests with gaps over 1 eV in r²SCAN, on three oxides and TiCoSb, whose gaps reach 2.2 eV, it fell short of all 14 measured coefficients, typically by a third."}, "notes": ["BoltzTraP2 interpolated the bands from 332 k-points that symmetry leaves distinct, and misses further points near the edges by about 3 meV.", "Each mass is that of one parabolic band with as many electrons and the same conductivity or Seebeck coefficient.", "The values without an axis are for grains of all orientations side by side. In so low a symmetry the axes are the conductivity's principal ones, which are found anew at each doping and temperature.", "While one sign of carrier conducts, the coefficient depends on how the relaxation time changes with energy, and not on its length. The second set of values has scattering in proportion to the density of states, which in doped crystals missed measurements by more, nearly always falling short, and sometimes had the wrong sign.", "Doping only moves the Fermi level in the static crystal's bands, which is crude at 10²¹ per cm³. Phonon drag and polarons are left out, and whether the crystal can be so doped or so heated isn't calculated.", "The remaining notes are on the crystal's structure and ground state.", "With spin–orbit coupling a gap in r²SCAN is usually too narrow, so it needn't be nearer the real one than the gap without."], "caution": "Some of these results are doubtful; see the notes after them.", "structure": {"cell": {"a": 5.446, "b": 5.612, "c": 9.506, "beta": 124.83}, "sites": [["Bi", "4e", 0.2433, 0.0428, 0.7508], ["Sc", "2a", 0, 0, 0], ["Al", "2d", 0.5, 0, 0.5], ["O", "4e", 0.1676, 0.1923, 0.4555], ["O", "4e", 0.2693, 0.7126, 0.456], ["O", "4e", 0.3513, 0.0238, 0.2615]], "relaxed_in": "r²SCAN", "starting_structure": "a calculated one from the Alexandria database"}, "values": {"net_doping_per_cm3": [1e+18, 1e+19, 1e+20, 1e+21], "seebeck_coefficient_microvolt_per_K": {"300 K": [-576, -381, -212, -104], "600 K": [-725, -527, -334, -164], "900 K": [-781, -583, -386, -196]}, "seebeck_coefficient_with_scattering_by_density_of_states_microvolt_per_K": {"300 K": [-449, -255, -90, -24], "600 K": [-597, -399, -210, -80], "900 K": [-683, -486, -292, -130]}, "seebeck_coefficient_by_axis_microvolt_per_K": {"best conducting": {"300 K": [-572, -378, -207, -93], "600 K": [-713, -515, -322, -152], "900 K": [-768, -570, -373, -185]}, "second": {"300 K": [-553, -359, -191, -122], "600 K": [-757, -559, -364, -183], "900 K": [-804, -605, -408, -213]}, "third": {"300 K": [-612, -417, -245, -103], "600 K": [-711, -513, -322, -159], "900 K": [-773, -575, -378, -191]}}, "conductivity_over_relaxation_time_1e18_per_ohm_m_s": {"300 K": [0.024, 0.24, 2.2, 15], "600 K": [0.016, 0.16, 1.5, 13], "900 K": [0.012, 0.12, 1.2, 11]}, "conductivity_over_relaxation_time_by_axis_1e18_per_ohm_m_s": {"best conducting": {"300 K": [0.037, 0.37, 3.3, 21], "600 K": [0.022, 0.22, 2.2, 17], "900 K": [0.017, 0.17, 1.6, 14]}, "second": {"300 K": [0.02, 0.2, 1.7, 13], "600 K": [0.014, 0.14, 1.4, 13], "900 K": [0.012, 0.12, 1.2, 12]}, "third": {"300 K": [0.016, 0.16, 1.5, 9.4], "600 K": [0.011, 0.11, 1.1, 8.5], "900 K": [0.0084, 0.084, 0.82, 7.3]}}, "fermi_level_above_the_conduction_band_bottom_eV": {"300 K": [-0.1, -0.04, 0.03, 0.13], "600 K": [-0.29, -0.17, -0.04, 0.1], "900 K": [-0.5, -0.32, -0.14, 0.05]}, "conductivity_mass_in_electron_masses": {"300 K": [1.2, 1.2, 1.3, 1.9], "600 K": [1.8, 1.8, 1.8, 2.2], "900 K": [2.3, 2.3, 2.3, 2.5]}, "seebeck_mass_in_electron_masses": {"300 K": [1.9, 1.9, 2.3, 3.8], "600 K": [3.0, 3.0, 3.1, 3.5], "900 K": [3.1, 3.1, 3.1, 3.1]}, "highest_power_factor_over_relaxation_time_1e10_W_per_m_K2_s": {"300 K": 16, "600 K": 34, "900 K": 43}, "doping_at_that_power_factor_per_cm3": {"300 K": 1e+21, "600 K": 1e+21, "900 K": 1e+21}, "seebeck_coefficient_at_that_power_factor_microvolt_per_K": {"300 K": -104, "600 K": -164, "900 K": -196}, "gap_of_these_bands_eV": 2.53}, "ground_state": {"method": "r²SCAN", "program": "dft", "energy_above_hull_meV_per_atom": 65, "magnetic_order": "none"}, "notes_on_the_results": {"notes": ["The bands have a gap of 2.53 eV, against a gap of 3.11 eV without spin–orbit coupling.", "Within 0.3 eV of their bottom, the conduction bands have minima at Γ (one valley), at the zone-boundary point k = (0.5, 0, 0) (one valley, 0.03 eV higher), at the zone-boundary point k = (0.5, 0.5, 0) (one valley, 0.14 eV higher) and at the zone-boundary point k = (0.5, 0, 0) (one valley, 0.19 eV higher). Here k is in the reciprocal axes of the conventional cell. Valleys with a barrier of under 15 meV between them count as one.", "The highest power factor is sought among the dopings of 10¹⁷ to 10²¹ per cm³ that give the coefficient the carriers' own sign, and leave the Fermi level within 0.5 eV of the gap. At 300, 600 and 900 K it is still rising at one of those limits.", "The remaining notes are on the crystal's structure and ground state.", "Without spin–orbit coupling, a wide gap in r²SCAN of an oxide of Bi is typically within about 10% of the measured edge of absorption."]}, "run_times": {"this_property": ["r²SCAN+SOC single point with band energies, 4 runs (20 atoms, 36 k-points): from 26 s (bands at 124 k-points) to 56 s (bands at 55 k-points) on 16 vCPUs, summing to 2.9 min.", "BoltzTraP2, band interpolation and Boltzmann transport (20 atoms, 8 bands, 332 irreducible k-points): 5 s on 4 vCPUs (Intel Xeon).", "BoltzTraP2, band interpolation and search for valleys (20 atoms, 8 bands, 332 irreducible k-points): 3 s on 4 vCPUs (Intel Xeon).", "Together these used 47 vCPU-minutes."]}}